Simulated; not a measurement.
{"formula": "Ca3Au2Sn", "space_group": "P4/mmm", "property": "optical response and colour of a metal", "method": {"name": "r²SCAN", "program": "dft", "known_error": "In our tests on 21 metals, its reflectance near 633 nm missed the measured one by 4 percentage points in the median, but by 19 to 28 in copper, TiN and AuAl₂, and in an earlier test by 38 in VN."}, "notes": ["The spectrum is that of independent particles, without local fields or spin–orbit coupling. The free electrons' damping isn't calculated, but taken as 0.1 eV. The transitions between bands are smeared by 0.1 eV, and their lifetimes, which would smooth peaks and dips, are left out.", "A reflectance is a flat surface's at normal incidence, and the colour is that of its mirror reflection in daylight. They and ε are means over polarisations. The film is free-standing and has that mean ε, and the sunlight is AM1.5G. The sphere is far smaller than the wavelength, and a value for a range is a mean over photon energy.", "r²SCAN puts the filled d bands of Au too high, so any transitions from them begin too low, in a true metal by some tenths of an eV.", "The lowest plasmon is taken as the first energy at which ε₁ rises through zero with an ε₂ under 2, or under 5 if that zero is sharp. The strongest peak of energy loss can lie far higher. Over 8 eV ε₁ often grazes zero, so the plasmon can be many eV wide, and another zero could have counted. Its energy hasn't been tested against measurement."], "structure": {"cell": {"a": 3.617, "c": 11.437}, "sites": [["Ca", "1a", 0, 0, 0], ["Ca", "2g", 0, 0, 0.3158], ["Au", "2h", 0.5, 0.5, 0.1592], ["Sn", "1d", 0.5, 0.5, 0.5]], "relaxed_in": "r²SCAN", "starting_structure": "a calculated one from the Alexandria database"}, "values": {"unscreened_plasma_energy_of_free_electrons_eV": 5.89, "least_unscreened_plasma_energy_over_polarisations_eV": 4.34, "polarisation_of_plasmon_and_onset": "across c", "lowest_plasmon_eV": 11.49, "interband_onset_eV": null, "reflectance_percent": {"450 nm": 47, "550 nm": 55, "633 nm": 72, "650 nm": 73}, "permittivity_at_633_nm": {"ε1": -9.3, "ε2": 9.1}, "interband_ε2": {"0.5 eV": 48, "0.75 eV": 20, "1 eV": 11, "1.25 eV": 14, "1.5 eV": 16, "2 eV": 8.1, "3 eV": 6.2, "5 eV": 4.8}, "plasmonic_quality_−ε1/ε2_at_633_nm": 1.0, "colour_CIELAB": {"L*": 81, "a*": 9, "b*": 11, "C*": 14}, "sunlight_absorbed_by_an_opaque_piece_percent": 31, "daylight_through_a_10_nm_film_percent": 45, "width_of_hyperbolic_range_eV": 0.0, "absorption_of_a_small_sphere_in_water_um2_per_um3": {"400 to 700 nm": 34, "700 to 1350 nm": 3.8}, "mean_interband_ε2_from_800_to_2500_nm": 19}, "ground_state": {"method": "r²SCAN", "program": "dft", "energy_above_hull_meV_per_atom": 35, "magnetic_order": "none"}, "notes_on_the_results": {"notes": ["The free electrons' plasma energy is 5.89 eV (6.5 across c and 4.3 along c). The plasmon is given for light polarised across c, where the crystal conducts best. That polarisation's ε₁ first rises through zero at 6.51 eV, but with an ε₂ of 3.1 that is too damped to count as a plasmon. With such a loss a zero counts only if its width is under a fifth of its energy, and this one's width is 3.20 eV. The lowest zero that is sharp, or has little loss, is the plasmon at 11.49 eV.", "Up to 8 eV, the mean ε₂ of the transitions between bands has local peaks of 16 at 1.4 eV, 4.9 at 5.2 eV and 4.4 at 7.4 eV. For light polarised across c, the ε₂ of the transitions between bands is already over 1 at 0.3 eV, the lowest energy that is looked at, so no onset is given. A clear window, in which it stays under 1 just above the plasmon, is looked for only where the plasmon lies under 5 eV.", "At 633 nm, depending on the polarisation, it reflects 74% across c and 66% along c, a contrast of 8 points.", "Between 0.5 and 5 eV, a small sphere of it in water absorbs with its most prominent peak at 4.32 eV, where its cross-section for each volume is 85 μm² per μm³ and ε is −1.7 + 4.1i for the polarisation that absorbs most. The sphere's plasmon needs ε₁ near −3.5 and a small ε₂.", "From 4.34 eV to 5.38 eV, ε₁ is negative for one polarisation and positive for another, and that is the widest of several such stretches. But to count as hyperbolic it has to be larger in size than ε₂ in both, and no such range is 0.05 eV wide. Within that stretch it comes nearest at 4.54 eV, where ε is −0.90 + 3.8i across c and 0.96 + 4.1i along c."]}, "run_times": {"this_property": ["r²SCAN single point with independent-particle optics (6 atoms, 392 k-points, 100 bands, k·p interpolation between the k-points): 70 s on 4 vCPUs (AMD EPYC)."]}}